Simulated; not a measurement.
{"formula": "FePd3Pt4", "space_group": "I4/mmm", "property": "Bader charges", "method": {"name": "r²SCAN, with Bader's analysis of the density", "program": "our DFT code", "known_error": "In our tests on over 100 crystals, our DFT code's and VASP's mean charges of an element differed by 0.01 e in the median, and by about 0.3 e at most, in perchlorates, where our DFT code's match a calculation with all the electrons."}, "notes": ["Sites are numbered by element in the order of the structure's list, and are given only where an element's atoms differ by 0.05 e or more.", "A Bader charge is not an oxidation state: in a salt it's usually smaller, and in an alloy it also counts how the atoms share the space.", "Our own script averages the atoms' charges, and gives any maximum of the density on a bond between two like atoms of a non-metal or metalloid to those atoms.", "Electrons between the atoms, as in an electride, count as an atom's unless the density has a maximum there.", "The values leave out spin–orbit coupling.", "The remaining notes are on the crystal's structure and ground state.", "r²SCAN puts the magnetic metals Cr, Fe and Co too low in energy beside many of their compounds, so one that has been made can seem unstable, most of all where that element is among its competing phases.", "r²SCAN can give a metal moments that are too large, or that the real one lacks, and can choose the wrong order."], "structure": {"cell": {"a": 3.897, "c": 15.632}, "sites": [["Fe", "2a", 0, 0, 0], ["Pd", "2b", 0, 0, 0.5], ["Pd", "4e", 0, 0, 0.2521], ["Pt", "8g", 0, 0.5, 0.1205]], "relaxed_in": "r²SCAN", "starting_structure": "a calculated one from the Alexandria database"}, "values": {"mean_charges_e": {"Fe": 1.02, "Pd": 0.06, "Pt": -0.3}, "charges_of_unlike_sites_e": {"Pd1": -0.01, "Pd2": 0.1}, "mean_basin_volumes_Å3": {"Fe": 9.6, "Pd": 14.2, "Pt": 16.7}}, "ground_state": {"method": "r²SCAN", "program": "our DFT code", "energy_above_hull_meV_per_atom": 2, "magnetic_order": "ferromagnetic"}, "run_times": {"this_property": ["Our DFT code, r²SCAN single point with Bader charges (8 atoms, 784 k-points, spin-polarised): 84 s on 4 vCPUs (AMD EPYC)."]}}